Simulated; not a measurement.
{"formula": "YScZn2Sn2", "space_group": "P6_3/mmc", "property": "surface energy and work function", "of": {"face": "(0 0 0 1)", "termination": "half a plane of Y, with Sn at 1.86 Å beneath it as cut"}, "method": {"name": "r²SCAN on a slab", "program": "dft", "known_error": "In our r²SCAN tests, work functions were 0.2 eV too low on average and up to 0.7 (37 faces of 16 crystals), and five elements' mean surface energies within 21% of measurement; compounds' are untested."}, "notes": ["The surface stress is rough: in our test on one face of a metal, it went from 0.8 to 1.9 N/m with the mesh and the thickness.", "The cut leaves half of one plane on each side, and a face that ends in a whole plane can have very different values.", "The cut breaks 18.0 Y–Sn (3.14 Å) and 18.0 Y–Zn (3.66 Å) bonds per nm², for the two new faces together.", "The slab is bare and stoichiometric. A learned potential (PET-OMat) chose its cut and starting positions, from which r²SCAN relaxed it. A reconstruction may have been missed, and no other thickness was tried.", "The values leave out spin–orbit coupling."], "structure": {"cell": {"a": 4.387, "c": 15.775}, "sites": [["Y", "2a", 0, 0, 0], ["Sc", "2b", 0, 0, 0.25], ["Zn", "4f", "1/3", "2/3", 0.1672], ["Sn", "4f", "1/3", "2/3", 0.6179]], "relaxed_in": "r²SCAN", "starting_structure": "a calculated one from the Open Quantum Materials Database", "slab": {"atoms": 24, "thickness_A": 15.8, "surface_cell": {"a": 4.39, "b": 7.6, "gamma": 90.0}}}, "values": {"surface_energy_J_per_m2": 1.28, "work_function_eV": 2.19, "tensile_surface_stress_averaged_over_directions_N_per_m": -0.3, "outer_atoms_move_out_from_slab_middle_A": {"Y": -0.48}}, "ground_state": {"method": "r²SCAN", "program": "dft", "energy_above_hull_meV_per_atom": 0, "magnetic_order": "none"}, "run_times": {"this_property": ["The learned potential PET-OMat, first guess at the structure, which DFT may not use (12 atoms): 11 s on 4 vCPUs (Intel Xeon).", "The learned potential PET-OMat, screening and relaxations of candidate slabs, 3 runs (at most 112 atoms): from 35 s (1 face) to 7.4 min (14 faces) on 16 vCPUs (AMD EPYC), summing to 10 min.", "r²SCAN relaxation in a fixed cell, 4 runs (cell with vacuum): from 35 s (36 atoms, 27 k-points, 5 steps) to 53 s (48 atoms, 18 k-points, 6 steps) on 16 vCPUs, summing to 2.8 min.", "r²SCAN single point, 7 runs: from 45 s (48 atoms, 39 k-points, cell with vacuum) to 77 s (24 atoms, 104 k-points, cell with vacuum) on 16 vCPUs, summing to 6.9 min.", "Together these used 5.3 vCPU-hours.", "These runs were for 4 cuts of its faces together."]}}